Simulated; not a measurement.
{"material": "ZrS₃ on PtTeSe", "family": "stacked monolayers of unlike semiconductors", "design": {"first": "PtTeSe", "second": "ZrS3"}, "what": "The band offsets of one monolayer on another. The barrier for an electron is the second sheet's conduction edge less the first's, and for a hole the first's valence edge less the second's. Where a sheet's two faces are of different elements, the one named last faces the other sheet. A polar sheet's free structure may be given either way up. No sheet's stability was tested. Structures are Cartesian, in Å.", "method": "Each free sheet is relaxed in r²SCAN+rVV10 within its structure type, after a rough relaxation in PBEsol. Its band edges against the vacuum are HSE06's, with r²SCAN's shift by spin–orbit coupling. A slightly strained common cell, relaxed in r²SCAN+rVV10, adds the dipole that joining makes. It stands for a twisted or incommensurate stack, on which the spacing and binding depend. The sheets' mixing of states and screening of each other are left out, as are excitons, and an alloy is one ordered cell. All is in VASP, without spin polarisation.", "check_against_measurements": {"summary": "No barrier for electrons was scored against a measurement in this family. Five between dichalcogenides of Mo, W or Pt were missed by 0.07 eV on average (Baranowski 2017, Li 2021, Catanzaro 2023, Zhao 2024, Zhang 2025). The one that was found for another sheet, from MoS₂ into BN, is converted from two measurements for holes that disagree (Xing 2020, Huberich 2026), and the calculation is 1.3 eV under their mean. The barrier for holes failed its check, mostly through doubtful measurements that it missed by up to 2.8 eV, as from WSe₂ into SnS₂ (Zribi 2019). It was 0.4 to 0.5 eV too small into BN from three dichalcogenides (Ulstrup 2019, Sushko 2020, Magorrian 2022), and 0.4 too large from MoSe₂ into PbI₂ (Xiao 2020). From WS₂ into GaS it is 0.97 eV, against 0.58 for stoichiometric GaS and 0.92 for a sulphur-poor film (Lu 2021). The least change below is a guess from those misses. No binding energy was checked.", "properties": {"barrier for electrons": {"bar": "unchecked", "least_change_taken_as_resolved": "0.6 eV"}}, "failed": {"barrier for holes": "an error in a change of 1.12 eV, against a bar of 0.35 and 1.07 for predicting no change, mostly through three doubtful measurements among nine"}}, "caution": "Some of these results are doubtful; see the notes after them.", "first": {"name": "PtTeSe", "formula": "PtTeSe", "structure_type": "octahedra, like CdI₂", "edges_against_the_facing_vacuum_eV": {"r2SCAN": {"valence": -5.848, "conduction": -4.722}, "HSE06": {"valence": -5.997, "conduction": -4.565}, "HSE06_with_spin_orbit_shift": {"valence": -5.727, "conduction": -4.596}}, "edges_in_this_cell's_zone": ["Γ", "0.82 Å⁻¹ from Γ"], "gap_eV": 1.131, "least_direct_gap_eV": 1.656, "vacuum_rise_from_far_to_facing_side_eV": 0.883, "before_relaxing": {"symbols": ["Se", "Pt", "Te"], "cell": [[3.6608, 0.0, 0.0], [-1.8304, 3.170346, 0.0], [0.0, 0.0, 17.188142]], "positions": [[-0.0, 2.113564, 7.0], [0.0, 0.0, 8.444454], [1.8304, 1.056782, 10.188142]]}, "relaxed": {"symbols": ["Se", "Pt", "Te"], "cell": [[3.832608, 0.0, 0.0], [-1.916304, 3.319136, 0.0], [0.0, 0.0, 16.727501]], "positions": [[-0.0, 2.212757, 7.0], [-0.0, 0.0, 8.309944], [1.916304, 1.106379, 9.727501]]}}, "second": {"name": "ZrS3", "formula": "ZrS3", "structure_type": "chains of trigonal prisms, like ZrSe₃", "edges_against_the_facing_vacuum_eV": {"r2SCAN": {"valence": -6.283, "conduction": -4.78}, "HSE06": {"valence": -6.617, "conduction": -4.6}, "HSE06_with_spin_orbit_shift": {"valence": -6.613, "conduction": -4.6}}, "edges_in_this_cell's_zone": ["0.24 Å⁻¹ from Γ", "Γ"], "gap_eV": 2.013, "least_direct_gap_eV": 2.033, "vacuum_rise_from_far_to_facing_side_eV": -0.0, "before_relaxing": {"symbols": ["Zr", "Zr", "S", "S", "S", "S", "S", "S"], "cell": [[3.676942, 0.0, 0.0], [0.0, 5.219255, 0.0], [0.0, 0.0, 19.914611]], "positions": [[2.757707, 0.743109, 11.330891], [0.919236, 3.323566, 8.58372], [0.919236, 4.903999, 12.865038], [0.919236, 0.728393, 9.471279], [2.757707, 3.338282, 10.443332], [0.919236, 1.761316, 12.914611], [2.757707, 2.305359, 7.0], [2.757707, 4.381931, 7.049573]]}, "relaxed": {"symbols": ["Zr", "Zr", "S", "S", "S", "S", "S", "S"], "cell": [[3.635424, 0.0, 0.0], [0.0, 5.155382, 0.0], [0.0, 0.0, 19.916545]], "positions": [[2.726569, 0.718008, 11.340712], [0.908857, 3.298899, 8.575833], [0.908857, 4.837023, 12.907882], [0.908857, 0.720564, 9.472277], [2.726569, 3.296344, 10.444268], [0.908857, 1.74495, 12.916545], [2.726569, 2.271957, 7.0], [2.726569, 4.335267, 7.008663]]}}, "alignment": "type II, with electrons in ZrS₃ and holes in PtTeSe, 1.02 eV apart", "barriers_from_first_into_second_eV": {"electron": -0.112, "hole": 0.994}, "stack": {"principal_strains": [[0.0179, -0.0254], [0.0275, -0.017]], "spacing_A": 3.338, "rigid_binding_meV_per_A2": 16.0, "rise_of_second_sheet_by_the_dipole_eV": -0.108, "before_relaxing": {"symbols": ["Se", "Pt", "Te", "Se", "Pt", "Te", "Se", "Pt", "Te", "Se", "Pt", "Te", "Se", "Pt", "Te", "Se", "Pt", "Te", "Se", "Pt", "Te", "Se", "Pt", "Te", "Se", "Pt", "Te", "Se", "Pt", "Te", "Se", "Pt", "Te", "Se", "Pt", "Te", "Zr", "Zr", "S", "S", "S", "S", "S", "S", "Zr", "Zr", "S", "S", "S", "S", "S", "S", "Zr", "Zr", "S", "S", "S", "S", "S", "S", "Zr", "Zr", "S", "S", "S", "S", "S", "S", "Zr", "Zr", "S", "S", "S", "S", "S", "S", "Zr", "Zr", "S", "S", "S", "S", "S", "S", "Zr", "Zr", "S", "S", "S", "S", "S", "S", "Zr", "Zr", "S", "S", "S", "S", "S", "S"], "cell": [[7.470635, 0.0, 0.0], [0.0, 20.271252, 0.0], [0.0, 0.0, 25.983046]], "positions": [[3.735318, 2.252361, 9.727501], [5.602976, 3.378542, 8.417557], [3.735317, 4.504722, 7.0], [1.867659, 19.145071, 9.727501], [3.735317, 0.0, 8.417557], [1.867658, 1.12618, 7.0], [3.735318, 9.009445, 9.727501], [5.602976, 10.135626, 8.417557], [3.735317, 11.261806, 7.0], [1.867659, 5.630903, 9.727501], [3.735318, 6.757084, 8.417557], [1.867659, 7.883264, 7.0], [0.0, 2.252361, 9.727501], [1.867659, 3.378542, 8.417557], [-0.0, 4.504722, 7.0], [5.602977, 19.145071, 9.727501], [0.0, 0.0, 8.417557], [5.602976, 1.12618, 7.0], [3.735318, 15.766529, 9.727501], [5.602976, 16.89271, 8.417557], [3.735317, 18.01889, 7.0], [1.867659, 12.387987, 9.727501], [3.735318, 13.514168, 8.417557], [1.867659, 14.640348, 7.0], [0.0, 9.009445, 9.727501], [1.867659, 10.135626, 8.417557], [-0.0, 11.261806, 7.0], [5.602976, 5.630903, 9.727501], [0.0, 6.757084, 8.417557], [5.602976, 7.883264, 7.0], [1e-06, 15.766529, 9.727501], [1.867659, 16.89271, 8.417557], [-0.0, 18.01889, 7.0], [5.602977, 12.387987, 9.727501], [0.0, 13.514168, 8.417557], [5.602976, 14.640348, 7.0], [3.111489, 0.875812, 14.642334], [1.24383, 3.412864, 17.407213], [1.24383, 4.924862, 13.075164], [1.24383, 0.878325, 16.510769], [3.111489, 3.410352, 15.538778], [1.24383, 1.88531, 13.066501], [3.111489, 2.403366, 18.983046], [3.111489, 4.431628, 18.974383], [3.111489, 5.943625, 14.642334], [1.243831, 8.480677, 17.407213], [1.243831, 9.992674, 13.075164], [1.24383, 5.946137, 16.510769], [3.111489, 8.478165, 15.538778], [1.24383, 6.953123, 13.066501], [3.111489, 7.471179, 18.983046], [3.111489, 9.499441, 18.974383], [3.111489, 11.011438, 14.642334], [1.243831, 13.54849, 17.407213], [1.243831, 15.060487, 13.075164], [1.243831, 11.01395, 16.510769], [3.111489, 13.545978, 15.538778], [1.243831, 12.020936, 13.066501], [3.111489, 12.538992, 18.983046], [3.111489, 14.567254, 18.974383], [3.111489, 16.079251, 14.642334], [1.243831, 18.616303, 17.407213], [1.243831, 20.1283, 13.075164], [1.243831, 16.081763, 16.510769], [3.111489, 18.613791, 15.538778], [1.243831, 17.088749, 13.066501], [3.111489, 17.606804, 18.983046], [3.111489, 19.635067, 18.974383], [6.846807, 0.875812, 14.642334], [4.979148, 3.412864, 17.407213], [4.979148, 4.924862, 13.075164], [4.979148, 0.878325, 16.510769], [6.846807, 3.410352, 15.538778], [4.979148, 1.88531, 13.066501], [6.846807, 2.403366, 18.983046], [6.846807, 4.431628, 18.974383], [6.846807, 5.943625, 14.642334], [4.979148, 8.480677, 17.407213], [4.979148, 9.992674, 13.075164], [4.979148, 5.946137, 16.510769], [6.846807, 8.478165, 15.538778], [4.979148, 6.953123, 13.066501], [6.846807, 7.471179, 18.983046], [6.846807, 9.499441, 18.974383], [6.846807, 11.011438, 14.642334], [4.979148, 13.54849, 17.407213], [4.979148, 15.060487, 13.075164], [4.979148, 11.01395, 16.510769], [6.846807, 13.545978, 15.538778], [4.979148, 12.020936, 13.066501], [6.846807, 12.538992, 18.983046], [6.846807, 14.567254, 18.974383], [6.846807, 16.079251, 14.642334], [4.979148, 18.616303, 17.407213], [4.979148, 20.1283, 13.075164], [4.979148, 16.081763, 16.510769], [6.846807, 18.613791, 15.538778], [4.979148, 17.088749, 13.066501], [6.846807, 17.606804, 18.983046], [6.846807, 19.635067, 18.974383]]}, "relaxed": {"symbols": ["Se", "Pt", "Te", "Se", "Pt", "Te", "Se", "Pt", "Te", "Se", "Pt", "Te", "Se", "Pt", "Te", "Se", "Pt", "Te", "Se", "Pt", "Te", "Se", "Pt", "Te", "Se", "Pt", "Te", "Se", "Pt", "Te", "Se", "Pt", "Te", "Se", "Pt", "Te", "Zr", "Zr", "S", "S", "S", "S", "S", "S", "Zr", "Zr", "S", "S", "S", "S", "S", "S", "Zr", "Zr", "S", "S", "S", "S", "S", "S", "Zr", "Zr", "S", "S", "S", "S", "S", "S", "Zr", "Zr", "S", "S", "S", "S", "S", "S", "Zr", "Zr", "S", "S", "S", "S", "S", "S", "Zr", "Zr", "S", "S", "S", "S", "S", "S", "Zr", "Zr", "S", "S", "S", "S", "S", "S"], "cell": [[7.470635, 0.0, 0.0], [0.0, 20.271252, 0.0], [0.0, 0.0, 25.959798]], "positions": [[3.727738, 2.226111, 9.750526], [5.600854, 3.376633, 8.430355], [3.732291, 4.537575, 7.001759], [1.874235, 19.11008, 9.744568], [3.737468, -0.002173, 8.430655], [1.870459, 1.160168, 7.003993], [3.730003, 8.978366, 9.751869], [5.601886, 10.132882, 8.430501], [3.733521, 11.29557, 7.003828], [1.87657, 5.601841, 9.737109], [3.73848, 6.755951, 8.427596], [1.871443, 7.918446, 7.002294], [-0.007581, 2.226109, 9.750526], [1.865537, 3.376636, 8.430356], [-0.003029, 4.537572, 7.001753], [5.609553, 19.11008, 9.744568], [0.002147, -0.002176, 8.430653], [5.605776, 1.160168, 7.003987], [3.728267, 15.739854, 9.74801], [5.601042, 16.890286, 8.429051], [3.732635, 18.053202, 7.004402], [1.876895, 12.359379, 9.739254], [3.738662, 13.51387, 8.428601], [1.871747, 14.674353, 7.000001], [-0.005314, 8.978366, 9.75187], [1.866569, 10.132883, 8.430502], [-0.001796, 11.29557, 7.003831], [5.611887, 5.601839, 9.73711], [0.003162, 6.755948, 8.427597], [5.606765, 7.918446, 7.002288], [-0.00705, 15.739853, 9.74801], [1.865723, 16.890285, 8.429052], [-0.002683, 18.053197, 7.004398], [5.612212, 12.359378, 9.739253], [0.003345, 13.513871, 8.428601], [5.607062, 14.674352, 7.0], [3.111503, 0.878622, 14.627818], [1.244673, 3.411339, 17.412216], [1.232365, 4.908157, 13.097948], [1.243182, 0.876873, 16.478559], [3.11335, 3.411769, 15.563825], [1.25462, 1.907041, 13.083741], [3.113248, 2.383174, 18.959576], [3.11189, 4.442822, 18.955076], [3.106357, 5.946678, 14.624512], [1.244661, 8.478404, 17.41241], [1.249424, 9.986919, 13.072924], [1.241542, 5.945524, 16.477222], [3.113457, 8.477257, 15.562114], [1.241921, 6.966935, 13.066823], [3.112883, 7.450672, 18.959498], [3.112121, 9.510343, 18.95473], [3.107911, 11.007708, 14.630392], [1.244757, 13.546586, 17.411498], [1.249863, 15.045566, 13.080166], [1.242275, 11.010903, 16.480622], [3.113468, 13.546819, 15.563493], [1.227267, 12.045377, 13.109375], [3.112852, 12.519114, 18.959794], [3.112212, 14.578707, 18.95457], [3.114726, 16.080241, 14.619123], [1.244724, 18.614033, 17.410873], [1.232521, 20.119461, 13.08993], [1.243772, 16.081137, 16.472602], [3.113636, 18.613683, 15.561053], [1.24175, 17.104621, 13.064187], [3.112999, 17.586114, 18.958772], [3.111786, 19.645748, 18.9542], [6.846821, 0.87862, 14.627817], [4.979989, 3.411336, 17.412217], [4.967681, 4.908154, 13.097951], [4.978498, 0.876873, 16.47856], [6.848667, 3.41177, 15.563829], [4.989936, 1.907032, 13.083738], [6.848463, 2.383181, 18.959426], [6.847208, 4.442823, 18.955076], [6.841678, 5.94668, 14.62451], [4.979978, 8.478405, 17.412411], [4.984744, 9.986914, 13.072923], [4.976862, 5.945526, 16.477221], [6.848775, 8.477257, 15.562114], [4.977238, 6.966939, 13.066825], [6.848199, 7.450671, 18.959493], [6.847438, 9.510345, 18.954728], [6.843231, 11.007708, 14.630395], [4.980073, 13.546583, 17.411496], [4.985182, 15.045565, 13.080165], [4.977592, 11.010902, 16.48062], [6.848787, 13.546819, 15.563494], [4.962586, 12.04538, 13.109376], [6.848168, 12.519116, 18.959798], [6.847527, 14.578707, 18.954571], [6.850042, 16.080242, 14.619122], [4.980038, 18.614034, 17.410876], [4.967839, 20.119461, 13.089927], [4.979089, 16.081138, 16.472601], [6.848951, 18.613684, 15.561051], [4.977067, 17.104618, 13.064188], [6.848321, 17.586117, 18.958774], [6.847105, 19.645745, 18.954202]]}}, "notes_on_the_results": {"warnings": ["One barrier is too near zero for this method to settle the type of alignment."]}, "run_times": ["r²SCAN+rVV10 relaxation of a free sheet in VASP, on 8×8 k-points (3 atoms): 278 s on 16 vCPUs (AMD EPYC).", "r²SCAN and HSE06 bands of a free sheet in VASP, on 12×12 k-points (3 atoms): 87 s on 16 vCPUs (Intel Xeon).", "r²SCAN bands of a free sheet with spin–orbit coupling in VASP, on 24×24 k-points (3 atoms): 518 s on 16 vCPUs (AMD EPYC).", "r²SCAN+rVV10 relaxation of a free sheet in VASP, on 9×6 k-points (8 atoms): 1,529 s on 16 vCPUs (AMD EPYC).", "r²SCAN and HSE06 bands of a free sheet in VASP, on 14×10 k-points (8 atoms): 818 s on 60 vCPUs (Intel Xeon).", "r²SCAN bands of a free sheet with spin–orbit coupling in VASP, on 14×10 k-points (8 atoms): 204 s on 60 vCPUs (Intel Xeon).", "r²SCAN+rVV10 search for the stack's spacing in VASP, on 3×1 k-points (100 atoms): 539 s on 60 vCPUs (AMD EPYC).", "r²SCAN+rVV10 relaxation of the stack in VASP, on 3×1 k-points (100 atoms): 1,782 s on 60 vCPUs (AMD EPYC).", "r²SCAN+rVV10 energy and dipole of the stack in VASP, on 3×1 k-points (100 atoms): 601 s on 60 vCPUs (AMD EPYC).", "r²SCAN+rVV10 energy and dipole of the stack's lower sheet in VASP, on 3×1 k-points (36 atoms): 163 s on 60 vCPUs (Intel Xeon).", "r²SCAN+rVV10 energy and dipole of the stack's upper sheet in VASP, on 3×1 k-points (64 atoms): 421 s on 60 vCPUs (AMD EPYC)."]}